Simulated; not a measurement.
{"material": "amorphous Al₇₂La₂₈ oxide", "nominal_atomic_percent": {"Al": 28.8, "La": 11.2, "O": 60.0}, "how_its_cells_were_made": "The learned potential PET-MAD-S 1.6 cooled 6 melts of about 100 atoms (starting temperature 3600 to 3700 K) at 80 to 82 K/ps, with its pressure corrected to DFT's, to 45% of their starting temperature, and then to 300 K in a few ps. VASP, in r²SCAN+rVV10 without spin, then relaxed each glass's atoms and volume at 0 K. Springs kept the hot anions from pairing. So fast a quench leaves more disorder than a real glass has, and the composition may really crystallise or unmix.", "cells": 6, "density": {"method": "The volume that VASP's r²SCAN+rVV10 gave after the learned potential's quench.", "known_error": "It was 4% from the measured density (root mean square) in 45 oxide glasses and dense films.", "g_per_cm3": 4.29}, "thermal_conductivity": {"method": "Calculated by the harmonic theory of Allen and Feldman, in r²SCAN+rVV10 without spin, by our plane-wave PAW DFT code. That relaxed each cell's atoms again at its volume, to 0.003 eV/Å, and found its force constants by perturbation theory, at 500 eV and Γ. They were interpolated to 4×4×4 wavevectors, with the long-ranged forces of the Born charges. A mode's diffusivity sums its couplings to the others by the heat flux, and we gave that sum's delta function a Gaussian's standard deviation of 1.3 meV, which is four spacings of the lower half of the modes. The modes have Bose–Einstein statistics, and the structure is frozen at every temperature. Anharmonicity, the long free paths of sound waves, any electrons' heat and a film's interfaces are left out.", "known_error": "It usually reads low, and it failed its check on films. For about 55 bulk oxide glasses at room temperature, it gave a median 0.8 of the measured value, and 0.65 to 1.1 for eight in ten. About a quarter of those were measured as diffusivities, which we multiplied by our own heat capacities. For 19 oxide and nitride films the median was 0.8 too, but that range was 0.5 to 1.6, and it predicted the changes between one laboratory's films no better than assuming none. In–Zn and In–Ga–Zn oxides read 0.45 to 0.75, and no oxide of Hf or Zr could be checked. Other temperatures are nearly unchecked, and the cold values can be much lower still, as Si₃N₄'s was at 100 K.", "numerical_tests": "In tests on three to fourteen oxide cells each, other k-points, a higher cutoff or HSE06 moved the value at 300 K by under 2%. Twice the atoms moved Al₂O₃'s by 2%, and SiO₂'s by −1 ± 8%. VASP's force constants, with our own sum, agreed within 3% in two cells.", "cautions": ["Some of these results are doubtful; see the notes after them."], "at_300_k_w_per_m_k": 0.967, "its_standard_error_over_the_cells": 0.01, "by_cell_at_300_k_w_per_m_k": {"1": 0.998, "2": 0.912, "3": 0.969, "4": 0.984, "5": 0.955, "6": 0.982}, "thermal_diffusivity_at_300_k_mm2_per_s": 0.426, "by_temperature_w_per_m_k": {"100 K": 0.418, "150 K": 0.621, "200 K": 0.773, "250 K": 0.885, "300 K": 0.967, "400 K": 1.07, "500 K": 1.13, "600 K": 1.17}, "notes_on_the_results": {"cautions": ["In cell 6, some interpolated modes away from Γ are imaginary, and are left out."]}}, "minimum_thermal_conductivity": {"method": "Cahill and Pohl's formula, for comparison, with the speeds of sound from Voigt's averages of VASP's r²SCAN+rVV10 elastic constants. For those a learned potential proposed how the ions follow a strain.", "known_error": "For about 75 oxides and nitrides, the value at 300 K was a median 1.0 times the measured one, and 0.7 to 1.6 for eight in ten. Such cells' Young's moduli average about a fifth under the measured ones, so the speeds are probably a tenth low.", "longitudinal_and_transverse_speeds_km_per_s": [6.0, 3.3], "at_300_k_w_per_m_k": 1.1, "at_high_temperature_w_per_m_k": 1.3}, "thermodynamics": {"method": "Our harmonic sums over the same r²SCAN+rVV10 modes of our DFT code, at constant volume.", "known_error": "They weren't checked against measurements. They leave out anharmonicity, expansion, the glass transition and the configurational entropy.", "heat_capacity_j_per_g_k": {"100 K": 0.196, "150 K": 0.306, "200 K": 0.399, "250 K": 0.472, "300 K": 0.529, "400 K": 0.606, "500 K": 0.652, "600 K": 0.681}, "vibrational_entropy_at_300_k_j_per_k_and_mole_of_atoms": 17.0, "zero_point_energy_mev_per_atom": 79.7}, "vibrations": {"method": "Our sums over the same harmonic r²SCAN+rVV10 modes and Allen–Feldman diffusivities of our DFT code, with the cells pooled. A participation ratio is 1 where all atoms share a mode's energy equally.", "known_error": "They weren't checked against measurements. In four cells of various glasses, VASP's wavenumbers agreed within about 5 cm⁻¹ (root mean square). So small a cell describes the lowest band poorly, and overstates a localised mode's participation ratio.", "columns": ["per cent of the modes", "their mean diffusivity in mm²/s", "per cent of the conductivity at 300 K", "their mean participation ratio at Γ", "per cent of the infrared intensity at Γ, by the Born charges of every cell"], "by_wavenumber_per_cm": {"0 to 100": [7.1, 0.607, 14.4, 0.14, 1.4], "100 to 200": [14.7, 0.465, 21.9, 0.34, 6.2], "200 to 300": [14.9, 0.46, 20.4, 0.47, 8.8], "300 to 400": [14.5, 0.458, 17.8, 0.47, 12.3], "400 to 500": [11.7, 0.423, 11.6, 0.44, 10.7], "500 to 600": [9.4, 0.303, 5.6, 0.35, 13.1], "600 to 700": [9.6, 0.259, 4.0, 0.29, 17.3], "700 to 800": [8.9, 0.232, 2.6, 0.23, 17.6], "800 to 900": [7.0, 0.215, 1.5, 0.17, 9.3], "900 to 1000": [2.1, 0.138, 0.2, 0.06, 3.2], "1000 to 1100": [0.1, 0.025, 0.0, 0.02, 0.1]}}, "dielectric_response": {"method": "Perturbation theory in r²SCAN+rVV10 by our DFT code, on a shifted 2×2×2 mesh, with the ions' part from the harmonic modes at Γ. One soft mode can dominate that part in a cell, so these are medians over every cell.", "known_error": "These weren't themselves checked against measurements. In 356 oxide cells both constants were a median 2% above those of a method in VASP, whose static constant erred by about 25% against measured oxides. That one was 1.6 to 1.8 times too high for five of nine films with much La or Zr, and only 0.4 to 0.6 of the four highest measured constants, those of Nb₂O₅, SrTa₂O₆, LaLuO₃ and a bismuth borate.", "electronic_dielectric_constant": 3.27, "static_dielectric_constant": 13.3, "mean_born_charges_e": {"Al": 2.72, "La": 3.96, "O": -2.04}}, "run_times": ["r²SCAN+rVV10 relaxation, perturbation theory with a field and Allen–Feldman sums in our DFT code, 6 runs (100 atoms): 298 to 712 s each on 16 vCPUs (AMD EPYC)."]}